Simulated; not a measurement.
{"formula": "TiVCu4In2", "space_group": "P4/mmm", "property": "magnetic ground state among collinear orders", "method": {"name": "r²SCAN", "program": "dft", "known_error": "On metals of V to Ni other than oxides and halides in our tests, it told rightly whether a magnet has a net moment or is an antiferromagnet in 82 of 96, made strong magnets' net moments 14% too large on average, and gave moments to 13 of 22 that have no magnetic order. Its competing phases and elements may have used any of our builds. Put on one zero, their energies agreed within 0.13 meV per atom in nine of ten, but about one magnetic run in fifty ended in another state."}, "notes": ["The moments are spins alone, and a site's is that within a sphere whose radius is about 0.4 of its atom's shortest bond.", "Plain r²SCAN's moments in the antiferromagnetic metals that we tested were about right where the measured ones are large, but 1 to 2 μB too high where those are about 2 μB or less. Plain r²SCAN also gives moments, small or large, to many metals that have no magnetic order."], "caution": "Some of these results are doubtful; see the notes after them.", "values": {"magnetic_order": "antiferromagnetic", "kind_of_order_is_decided_in_this_method": true, "net_moment_μB_per_formula_unit": 0.0, "site_moments_μB": {"V": [2.37, -2.37]}, "list_of_orders": [{"order": "the ground state's order (spins opposed in half of the V–V pairs at 4.37 Å and all at 6.20 Å)", "energy_meV_per_magnetic_atom": -62}, {"order": "spins opposed in half of the V–V pairs at 4.37 Å and none at 6.20 Å", "energy_meV_per_magnetic_atom": -10.9}, {"order": "parallel spins", "energy_meV_per_magnetic_atom": 0}, {"order": "spins opposed in none of the V–V pairs at 4.37 Å and all at 6.20 Å", "energy_meV_per_magnetic_atom": 29}, {"order": "spins opposed in all of the V–V pairs at 4.37 Å and none at 6.20 Å", "energy_meV_per_magnetic_atom": 66}]}, "structure": {"cell": {"a": 4.393, "c": 6.159}, "sites": [["Ti", "1a", 0, 0, 0], ["V", "1d", 0.5, 0.5, 0.5], ["Cu", "4i", 0, 0.5, 0.2445], ["In", "1b", 0, 0, 0.5], ["In", "1c", 0.5, 0.5, 0]], "relaxed_in": "r²SCAN", "starting_structure": "a calculated one from the Open Quantum Materials Database"}, "ground_state": {"method": "r²SCAN", "program": "dft", "energy_above_hull_meV_per_atom": 55}, "notes_on_the_results": {"notes": ["By their coarse meshes of k-points, the list's energies can be several meV off.", "Spins are opposed in half of the V–V pairs at 4.39 Å and in all at 6.16 Å. The spins form alternating (101) layers, 3.6 Å apart.", "This is the lowest state found from eight collinear starts. The list's distances and energies, per V, are from rougher runs with fewer k-points, on the structure relaxed from parallel spins. With the two compared states relaxed and with the full k-points, this state lies 70 meV per V below parallel spins. The list leaves out further states, from +92 up.", "In its magnetic order, a distortion strains the crystal by up to 0.2%, which is averaged out in the structure that is given."]}}